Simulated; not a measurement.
{"formula": "C2H20CdN6O12S2", "space_group": "P-1", "property": "refractive index and optical absorption", "method": {"name": "r²SCAN+rVV10 by independent particles, moved to HSE06's gap, without excitons, local fields, phonons or spin–orbit coupling", "program": "dft", "known_error": "In our tests on three crystals of molecules or rare-gas atoms the refractive index was 6 to 9% too high, partly because their relaxed cells are denser than the measured ones."}, "notes": ["The onsets rest on HSE06's gap, which is too narrow in such crystals, and leave out excitons, which lower a real edge and so take back much of that error, or reverse it. In our two tests, that gap lay 0.3 and 0.4 eV above the measured edge of absorption.", "The remaining notes are on the crystal's structure and ground state.", "In a crystal of molecules, the gap in r²SCAN+rVV10 was typically 35 to 45% narrower than by G₀W₀ in our tests."], "caution": "The crystal's structure or ground state is in some doubt; see the notes after the results.", "structure": {"cell": {"a": 6.304, "b": 6.446, "c": 9.748, "alpha": 89.82, "beta": 97.56, "gamma": 110.19}, "sites": [["Cd", "1a", 0, 0, 0], ["C", "2i", 0.2228, 0.8421, 0.4893], ["O", "2i", 0.0386, 0.3276, 0.1064], ["O", "2i", 0.1501, 0.1529, 0.8086], ["O", "2i", 0.3244, 0.3905, 0.6327], ["O", "2i", 0.3251, 0.5488, 0.8581], ["O", "2i", 0.345, 0.0496, 0.132], ["O", "2i", 0.4393, 0.6741, 0.1672], ["N", "2i", 0.1946, 0.8202, 0.6221], ["N", "2i", 0.2444, 0.0333, 0.4309], ["N", "2i", 0.2242, 0.6682, 0.4158], ["H", "2i", 0.0814, 0.6091, 0.8905], ["H", "2i", 0.1849, 0.4506, 0.1153], ["H", "2i", 0.1608, 0.9357, 0.6774], ["H", "2i", 0.1876, 0.6768, 0.6664], ["H", "2i", 0.2676, 0.1681, 0.4928], ["H", "2i", 0.2659, 0.0491, 0.3295], ["H", "2i", 0.2449, 0.5429, 0.4726], ["H", "2i", 0.2959, 0.693, 0.3269], ["H", "2i", 0.4078, 0.9295, 0.135], ["H", "2i", 0.4698, 0.1924, 0.1295], ["S", "2i", 0.34, 0.3564, 0.7827]], "relaxed_in": "r²SCAN+rVV10", "starting_structure": "a measured one from the Crystallography Open Database"}, "values": {"refractive_index_at_long_wavelengths": 1.59, "electronic_permittivity": 2.51, "refractive_index_at_589_nm": 1.6, "refractive_index_at_589_nm_by_polarisation": {"nearly perpendicular to the bc plane": 1.54, "at 22° from c": 1.62, "at 20° from b": 1.64}, "birefringence_at_long_wavelengths": 0.095, "birefringence_at_589_nm": 0.1, "abbe_number": 65, "onset_of_direct_absorption_at_1_per_μm_eV": 6.83, "onset_above_band_gap_eV": 0.62, "onset_of_direct_absorption_at_10_per_μm_eV": 7.28, "direct_absorption_at_589_nm_per_μm": 0, "efficiency_of_an_ideal_solar_cell_0.5_μm_thick_by_direct_absorption_percent": 0.0}, "ground_state": {"method": "r²SCAN+rVV10", "program": "dft", "energy_above_hull_meV_per_atom": 40, "magnetic_order": "none"}, "notes_on_the_results": {"notes": ["Every transition is moved up by 1.17 eV, which makes the least direct gap 6.30 eV, as in HSE06. The band gap in HSE06 is 6.21 eV, and without phonons nothing is absorbed between the two.", "The transition across r²SCAN+rVV10's least direct gap, at Γ, is forbidden or nearly so: its Kane energy 2|p|²/m is under 0.01 eV. The first transition at that point whose mean Kane energy is 1 eV or more lies 1.15 eV higher.", "Direct absorption that is under 1 per μm, but can still matter in a thick piece, begins at the least direct gap of 6.30 eV.", "Some polarisation reaches 1 per μm at 6.49 eV, and at 7.14 eV all of them do, a spread of 0.65 eV. The first polarisation lies at 40° from c and the last at 5° from a, 62° apart.", "Up to 13 eV, the mean ε₂, smoothed by 0.1 eV, has peaks of 2.6 at 7.9 eV and 2.2 at 11.2 eV.", "The remaining notes are on the crystal's structure and ground state.", "Learned potentials relaxed some other structures of this formula and put them higher, and DFT didn't calculate them, so one may still be lower."]}, "run_times": {"this_property": ["HSE06 single point with band energies (43 atoms, 18 k-points, bands at 7 k-points): 23 s on 16 vCPUs (AMD EPYC).", "r²SCAN+rVV10 single point with independent-particle optics (43 atoms, 48 k-points, 177 bands, k·p interpolation between the k-points): 35 s on 16 vCPUs (AMD EPYC).", "r²SCAN+rVV10 single point with independent-particle optics (43 atoms, 48 k-points, 1 k-point for the optics, 67 empty bands): 21 s on 16 vCPUs (AMD EPYC).", "Together these used 21 vCPU-minutes."]}}